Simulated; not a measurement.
{"formula": "Mg4Se3S", "space_group": "Pmn2_1", "property": "point defect", "of": {"defect": "Li on Mg's site", "site": ["Mg", "4b", 0.2429, 0.6712, 0.0006]}, "method": {"name": "r²SCAN+rVV10 supercell at one k-point, searched from several starting structures in PBEsol, corrected for its size, and set against HSE06's band edges", "program": "VASP 6.6.1, with our DFT code for the band edges and the permittivity, and pydefect 0.10.1 for the correction", "known_error": "Twenty-four acceptors' levels were 0.26 eV from measured ones on average, and mostly too deep; formation energies were 0.5 eV off for Schottky and Frenkel pairs, nearly all in halides, and a like calculation of neutral oxygen vacancies was 0.8 eV off."}, "notes": ["Charges from +3 to −1 were calculated, in a supercell of 48 atoms whose images lie 9.8 Å apart. There, at one mean-value k-point, away from Γ, VASP relaxed 14 defect structures with PBEsol, and then, with r²SCAN+rVV10, the best at each charge that the defect held. A relaxation stops, often at its first step in the second functional, once it is predicted to gain under 4 meV more in the first or 8 meV in the second, and that gain is counted. One that runs out of steps may have up to 50 meV left. The size correction (after Kumagai and Oba) uses a static permittivity of 6.4 to 7.0 by axis. Of three sites it is on the one that is lowest at a charge of −1, by 0.01 and 0.01 eV in PBEsol. Its other charges were started only there, and on another site its levels may differ.", "Only the nearest neighbours are listed, so longer bonds may be left out.", "The remaining notes are on the crystal's structure and ground state.", "The gap in r²SCAN+rVV10 is typically 20 to 30% too narrow, by our tests."], "caution": "Some of these results are doubtful; see the notes after them.", "structure": {"cell": {"a": 8.323, "b": 7.207, "c": 6.699}, "sites": [["Mg", "2a", 0, 0.1541, 0], ["Mg", "2a", 0, 0.8302, 0.4823], ["Mg", "4b", 0.2429, 0.6712, 0.0006], ["Se", "2a", 0, 0.163, 0.6161], ["Se", "4b", 0.2492, 0.3322, 0.1167], ["S", "2a", 0, 0.8316, 0.1162]], "relaxed_in": "r²SCAN+rVV10", "starting_structure": "a calculated one from the Alexandria database"}, "values": {"stable_charges": null, "transition_levels": null, "formation_energy_with_fermi_level_at_valence_band_top_eV": null, "formation_energy_with_fermi_level_in_mid_gap_eV": null}, "ground_state": {"method": "r²SCAN+rVV10", "program": "our DFT code", "energy_above_hull_meV_per_atom": 29, "magnetic_order": "none"}, "notes_on_the_results": {"notes": ["The band edges are HSE06's, by our DFT code, 3.9 eV apart. Aligned by the mean electrostatic potential, HSE06's valence-band top lies 0.36 eV below r²SCAN+rVV10's, and its conduction-band bottom 0.03 eV above r²SCAN+rVV10's, whose gap is 3.47 eV with the supercell's settings. Unless it is said below, a deep level stays put while those edges move, so its depth changes by that edge's shift.", "The defect's levels aren't settled, since at a charge of +3 the whole cell rearranged. Started from the same rearrangement, the perfect supercell gains nothing that matters in PBEsol, so the rearrangement is the defect's own, and reaches too far for this cell.", "The study goes on without counting those runs of the defect, so none of the numbers below is settled. That leaves no calculated state at a charge of +3, though one there may be stable. It may lie far lower, so any formation energy below may be far too high, and any charge beyond those that were calculated is a guess. As the Fermi level rises through the gap, the defect's charge goes from 0 to −1. (0/−1) lies 1.19 eV above the valence-band top and 2.67 eV below the conduction-band bottom: its hole traps itself on a single Se (one with 1 Li and 3 Mg neighbours). That comes from the closed shell's own orbital, counted from the band edge, which avoids the self-interaction that spreads such a carrier. This level moves with that edge, so HSE06's shift is no part of its depth.", "At a charge of −1, it has 1 S at 2.44 Å and 3 Se at 2.53 to 2.55 Å, where Mg had 1 S at 2.45 Å and 3 Se at 2.57 Å. At a charge of 0 the defect has the trapped hole. 76% of its orbital is on one Se, with 7% on another Se nearby. The first Se's 3 bonds to Mg, of 2.52 Å, lengthen by 0.10 Å, and its bond to Li, of 2.55 Å, lengthens by 0.69 Å. The Se moves 0.38 Å relative to those neighbours.", "Formation energy, not settled: 0.27 eV with the Fermi level in mid-gap (1.01 eV at the valence-band top and −1.66 eV at the conduction-band bottom), under the conditions of growth that favour the defect most, with chemical potentials, counted from the elements at 0 K, of −2.10 eV for Li and −2.88 eV for Mg, in equilibrium with solid MgS from the Materials Project, solid Li₂Se from the Materials Project and solid MgSe₂ from the Materials Project. Where the energy is below zero, the defect would form until it had moved the Fermi level. These energies put the crystal 29 meV per atom above its competing phases of other formulas, which is within the functional's error, so it is taken as level with them, which narrows the chemical potentials' range or fixes them.", "At a charge of 0 the defect can capture an electron from the conduction-band bottom, which frees 2.67 eV. Its luminescence isn't settled, since its levels aren't, so these numbers are only for information. The atoms then move, by 3.6 amu^½ Å in mass-weighted distance, and give 0.72 eV to phonons, so the emission peaks at 1.95 eV. Of that relaxation, 0.14 eV is the correction for the cell's size, mostly for the ions' polarisation beyond it. The motion and its forces are only those within the cell. By the forces that set off that motion, the phonons' mean energy is 29 meV, and so the Huang–Rhys factor is 24. That makes the band 0.34 eV wide at half its height in the cold, and 0.48 eV at 300 K. The two states' parabolas cross 1.3 eV up, which is the classical barrier to capture without light. Any error in HSE06's gap passes into these energies.", "At a charge of +3 and +1 at least one starting structure didn't settle, or rearranged the whole cell, and is left out.", "These further numbers aren't settled. A state at a charge of +3 isn't counted, since the whole cell rearranged. If it is counted, then by r²SCAN+rVV10's own states, at +3, +1, 0 and −1, without the trapped one, the uncounted state at a charge of +3 misses being stable by 0.21 eV.", "The remaining notes are on the crystal's structure and ground state.", "Learned potentials relaxed some other structures of this formula and put them higher, and DFT didn't calculate them, so one may still be lower."]}, "run_times": {"this_property": ["Our DFT code, r²SCAN single point, 2 runs (16 atoms): 16 s (24 k-points) and 39 s (96 k-points) on 4 vCPUs (AMD EPYC).", "Our DFT code, r²SCAN single point with band energies (16 atoms, 24 k-points, bands at 72 k-points): 21 s on 16 vCPUs (AMD EPYC).", "Our DFT code, r²SCAN single point with band energies, 3 runs (16 atoms): from 16 s (24 k-points, bands at 5 k-points) to 25 s (54 k-points, bands at 4 k-points) on 4 vCPUs (AMD EPYC), summing to 60 s.", "Our DFT code, HSE06 single point (16 atoms, 3×3×3 k-mesh): 69 s on 16 vCPUs (AMD EPYC).", "Our DFT code, r²SCAN DFPT Γ-point phonons, permittivity and Born charges with their ground state (16 atoms, 24 k-points, further k-points of its own for the field's response): 83 s on 16 vCPUs (AMD EPYC).", "pydefect, finite-size charge corrections, 23 runs: 2 to 4 s each on 4 vCPUs, summing to 57 s.", "Its runs, timed or not, include those on the perfect crystal, and any on an element, but not those behind its hull of competing phases."]}}